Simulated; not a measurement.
{"formula": "ZnCoF5", "space_group": "C2/c", "property": "magnetic ordering temperature, exchange couplings and magnons", "method": {"name": "r²SCAN+U (U = 2.3 eV on Co) fit to collinear orders' energies, with a classical Monte Carlo", "program": "The DFT code and UppASD 6.0.2", "known_error": "On oxides and fluorides with a U it was mostly too low, and came within a quarter of the measured ordering temperature for 7 of 9 in our first test but only 1 of 11 in a second, where it gave 0.1 to 2 times the measured one, and it was far too high for a ferromagnetic iodide."}, "notes": ["The couplings are from the energies of collinear orders, with the relaxed crystal held. 16 runs were made, in cells of up to 28 atoms. The k-meshes have 30 to 60 points.", "The Curie–Weiss temperature is much rougher than an ordering temperature, and can have the wrong sign where couplings compete.", "A coupling's neighbours are the number of such pairs that an atom of its first site has, on average.", "With the same couplings, quantum spins S would have mean-field and Curie–Weiss temperatures (S + 1)/S times as large as these classical ones.", "With a U the couplings and magnons may still be too strong. Classical spins order too low, which can hide that in the temperature.", "The remaining notes are on the crystal's structure and ground state.", "In our tests on five chlorides and bromides, the gap in r²SCAN with a U was up to 1.5 eV too narrow. We have tested no fluoride, whose gap may be several eV too narrow.", "r²SCAN+U can choose the wrong magnetic order, or give one to a crystal that really has none."], "caution": "Some of these results are doubtful; see the notes after them.", "values": {"neel_temperature_K": 18, "mean_field_temperature_K": 65, "curie_weiss_temperature_K": -87, "model_keeps_the_order": true, "magnon_bandwidth_meV": 9.8, "fastest_magnon_speed_km_per_s": 5.1, "mean_spins_with_what_they_induce_μB": {"Co": 4.0}, "chief_couplings": [{"pair": "Co–Co", "distance_Å": 3.67, "neighbours": 2, "spins": "opposed", "J_meV": -7.8}, {"pair": "Co–Co", "distance_Å": 5.19, "neighbours": 4, "spins": "parallel", "J_meV": -0.57}, {"pair": "Co–Co", "distance_Å": 5.21, "neighbours": 2, "spins": "opposed", "J_meV": -1.68}, {"pair": "Co–Co", "distance_Å": 5.21, "neighbours": 2, "spins": "opposed", "J_meV": -0.22}, {"pair": "Co–Co", "distance_Å": 6.11, "neighbours": 2, "spins": "parallel", "J_meV": -0.27}, {"pair": "Co–Co", "distance_Å": 7.13, "neighbours": 4, "spins": "opposed", "J_meV": -0.02}, {"pair": "Co–Co", "distance_Å": 7.33, "neighbours": 2, "spins": "opposed", "J_meV": -0.04}]}, "structure": {"cell": {"a": 8.427, "b": 6.114, "c": 7.343, "beta": 116.22}, "sites": [["Zn", "4e", 0, 0.4689, 0.25], ["Co", "4a", 0, 0, 0], ["F", "4e", 0, 0.1224, 0.25], ["F", "8f", 0.0297, 0.3057, 0.9587], ["F", "8f", 0.2399, 0.0445, 0.6351]], "relaxed_in": "r²SCAN+U (U = 2.3 eV on Co)", "starting_structure": "a calculated one from the Materials Project"}, "ground_state": {"method": "r²SCAN+U", "program": "dft", "energy_above_hull_meV_per_atom": 33, "magnetic_order": "antiferromagnetic"}, "notes_on_the_results": {"notes": ["They are fitted to E = −Σ J e·e over pairs of unit vectors, so a positive J favours parallel spins. There are 7 couplings, out to 7.3 Å, which take in those of longer bonds. The fit misses the energies by 0.02 meV per spin, where those energies span 20 meV per spin.", "All of one atom's couplings add up to: Co +16.8 meV. In such a sum each counts as positive where it favours this order. In the model, parallel spins lie 20 meV per spin above this order, with the structure held.", "This order isn't quite stable in the model, but cooling it in UppASD finds nothing that is lower by a thousandth of its energy.", "In one direction its order has next to no stiffness, since its layers or chains are hardly coupled or since couplings cancel, and a lone layer or chain of such spins never quite orders. So the Monte Carlo's figure is only an estimate: the temperature at which the order spreads across the finite sample that was simulated, or across one of its layers. Whether and where the real crystal orders would depend on its anisotropy and on quantum fluctuations, which are left out.", "The magnons are from linear spin-wave theory without anisotropy. The long waves' speed in the slowest direction couldn't be settled."]}, "run_times": {"this_property": ["r²SCAN+U single point, 14 runs (28 atoms, 30 k-points, spin-polarised): 10 to 23 s each on 16 vCPUs (AMD EPYC), summing to 3.4 min.", "r²SCAN+U single point, 2 runs (14 atoms, 60 k-points, spin-polarised): 17 to 26 s each on 4 vCPUs (AMD EPYC).", "UppASD, classical Heisenberg Monte Carlo temperature scan with the model's ground state and spin waves (4 spins and 36 couplings per cell, supercells of some thousands of spins): 32 s on 16 vCPUs (AMD EPYC).", "Together these used 66 vCPU-minutes."]}}